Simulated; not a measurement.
{"formula": "ZrSnSb", "space_group": "P4/nmm", "property": "optical response and colour of a metal", "method": {"name": "r²SCAN", "program": "dft", "known_error": "In our tests on 21 metals, its reflectance near 633 nm missed the measured one by 4 percentage points in the median, but by 19 to 28 in copper, TiN and AuAl₂, and in an earlier test by 38 in VN."}, "notes": ["The spectrum is that of independent particles, without local fields or spin–orbit coupling. The free electrons' damping isn't calculated, but taken as 0.1 eV. The transitions between bands are smeared by 0.1 eV, and their lifetimes, which would smooth peaks and dips, are left out.", "A reflectance is a flat surface's at normal incidence, and the colour is that of its mirror reflection in daylight. They and ε are means over polarisations. The film is free-standing and has that mean ε, and the sunlight is AM1.5G. The sphere is far smaller than the wavelength, and a value for a range is a mean over photon energy.", "The lowest plasmon is taken as the first energy at which ε₁ rises through zero with an ε₂ under 2, or under 5 if that zero is sharp. The strongest peak of energy loss can lie far higher. Over 8 eV ε₁ often grazes zero, so the plasmon can be many eV wide, and another zero could have counted. Its energy hasn't been tested against measurement."], "values": {"unscreened_plasma_energy_of_free_electrons_eV": 4.38, "least_unscreened_plasma_energy_over_polarisations_eV": 2.15, "polarisation_of_plasmon_and_onset": "across c", "lowest_plasmon_eV": 16.14, "interband_onset_eV": null, "reflectance_percent": {"450 nm": 51, "550 nm": 47, "633 nm": 46, "650 nm": 46}, "permittivity_at_633_nm": {"ε1": 13, "ε2": 17}, "interband_ε2": {"0.5 eV": 18, "0.75 eV": 19, "1 eV": 15, "1.25 eV": 14, "1.5 eV": 13, "2 eV": 17, "3 eV": 22, "5 eV": 12}, "colour_CIELAB": {"L*": 75, "a*": 0, "b*": -3, "C*": 3}, "sunlight_absorbed_by_an_opaque_piece_percent": 50, "daylight_through_a_10_nm_film_percent": 23, "width_of_hyperbolic_range_eV": 0.0, "absorption_of_a_small_sphere_in_water_um2_per_um3": {"400 to 700 nm": 8.7, "700 to 1350 nm": 5.9}, "mean_interband_ε2_from_800_to_2500_nm": 16}, "structure": {"origin_choice": 2, "cell": {"a": 4.032, "c": 8.854}, "sites": [["Zr", "2c", 0.25, 0.25, 0.2669], ["Sn", "2a", 0.75, 0.25, 0], ["Sb", "2c", 0.25, 0.25, 0.6165]], "relaxed_in": "r²SCAN", "starting_structure": "a calculated one from the Alexandria database"}, "ground_state": {"method": "r²SCAN", "program": "dft", "energy_above_hull_meV_per_atom": 2, "magnetic_order": "none"}, "notes_on_the_results": {"notes": ["The free electrons' plasma energy is 4.38 eV (5.1 across c and 2.1 along c). The plasmon is given for light polarised across c, where the crystal conducts best. That polarisation's ε₁ first rises through zero at 1.25 eV, but with an ε₂ of 15 that is too damped to count as a plasmon. The lowest zero that is sharp, or has little loss, is the plasmon at 16.14 eV.", "Up to 8 eV, the mean ε₂ of the transitions between bands has a local peak of 23 at 3.2 eV. For light polarised across c, the ε₂ of the transitions between bands is already over 1 at 0.3 eV, the lowest energy that is looked at, so no onset is given. A clear window, in which it stays under 1 just above the plasmon, is looked for only where the plasmon lies under 5 eV.", "Between 0.5 and 5 eV, a small sphere of it in water absorbs with its most prominent peak at 1.41 eV, where its cross-section for each volume is 7.1 μm² per μm³ and ε is 3.1 + 13i for the polarisation that absorbs most. By 5 eV that cross-section has risen further, to 40. The sphere's plasmon needs ε₁ near −3.5 and a small ε₂.", "From 0.43 eV to 1.25 eV, ε₁ is negative for one polarisation and positive for another, and that is the widest of several such stretches. But to count as hyperbolic it has to be larger in size than ε₂ in both, and no such range is 0.05 eV wide. Within that stretch it comes nearest at 0.78 eV, where ε is −22 + 26i across c and 14 + 16i along c."]}, "run_times": {"this_property": ["r²SCAN single point with independent-particle optics (6 atoms, 432 k-points, 93 bands, k·p interpolation between the k-points): 67 s on 4 vCPUs (AMD EPYC)."]}}